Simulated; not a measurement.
{"formula": "V4CrPt5", "space_group": "P4/mmm", "property": "altermagnetism and spin splitting", "method": {"name": "r²SCAN", "program": "dft", "known_error": "Its classing of a given order agreed with a second analysis for all 137 antiferromagnets in our tests, so it is as sure as the calculated order and structure."}, "notes": ["The values leave out spin–orbit coupling.", "The remaining notes are on the crystal's structure and ground state.", "r²SCAN puts the magnetic metals Cr, Fe and Co too low in energy beside many of their compounds, so one that has been made can seem unstable, most of all where that element is among its competing phases.", "r²SCAN can give a metal moments that are too large, or that the real one lacks, and can choose the wrong order."], "values": {"is_altermagnet": false, "largest_spin_moment_within_a_sphere_μB": 3.14}, "structure": {"cell": {"a": 2.714, "c": 19.326}, "sites": [["V", "2g", 0, 0, 0.1998], ["V", "2g", 0, 0, 0.3999], ["Cr", "1a", 0, 0, 0], ["Pt", "1d", 0.5, 0.5, 0.5], ["Pt", "2h", 0.5, 0.5, 0.1022], ["Pt", "2h", 0.5, 0.5, 0.3003]], "relaxed_in": "r²SCAN", "starting_structure": "a calculated one from the Alexandria database"}, "ground_state": {"method": "r²SCAN", "program": "dft", "energy_above_hull_meV_per_atom": 35, "magnetic_order": "antiferromagnetic"}, "notes_on_the_results": {"notes": ["In the calculated order, spins are opposed in all of the Cr–Cr pairs at 2.71 Å and in all of the V1–V1 pairs at 2.71 Å. An element's sites are numbered as they come in the structure. The real crystal's pattern can be another.", "It isn't an altermagnet, since a translation takes one spin's atoms to the other's, which makes the two spins' bands the same at every k-point. None of the orders that were searched is one."]}}